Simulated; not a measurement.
{"formula": "W2Ni3Si", "space_group": "P6_3/mmc", "property": "magnetocrystalline anisotropy and orbital moments", "method": {"name": "r²SCAN with spin–orbit coupling, in the projected form, by second variation, summed by tetrahedra, without the spins' canting", "program": "dft", "known_error": "On 20 ferromagnetic metals in our tests, given their measured structures and orders, it had the measured easy direction for 16 and the anisotropy constant within a factor of two for 10, but another order can reverse its sign. r²SCAN has no unique form for spins that can tilt. On 60 random magnets with small cells, in the DFT code but with smearing, older PAW data and coarser k-meshes, the spin–orbit part in its multicollinear form, which we trust less, differed from the projected form's by a median of 21%, and had the other sign for 6."}, "notes": ["With so heavy an element, second variation can be a third off a self-consistent result.", "The anisotropy is for 0 K, and includes the dipolar energy. We haven't tested the orbital moments against measurements."], "caution": "The crystal's structure or ground state is in some doubt; see the notes after the results.", "values": {"anisotropy_constant_MJ_per_m3": -1.18, "anisotropy_energy_meV_per_magnetic_atom": -0.18, "easy_plane_at_right_angles_to": "c", "direction_is_clear_of_the_k_point_error": true, "field_that_turns_it_out_of_the_plane_T": 11, "spin_magnetisation_T": 0.26, "orbital_moments_μB": {"spins along c": {"W": -0.016, "Ni": 0.036}, "spins along a": {"W": -0.016, "Ni": 0.024}}}, "structure": {"cell": {"a": 4.722, "c": 7.471}, "sites": [["W", "4f", "1/3", "2/3", 0.0654], ["Ni", "6h", 0.8304, 0.6608, 0.25], ["Si", "2a", 0, 0, 0]], "relaxed_in": "r²SCAN", "starting_structure": "a calculated one from the Materials Project"}, "ground_state": {"method": "r²SCAN", "program": "dft", "energy_above_hull_meV_per_atom": 7, "magnetic_order": "ferromagnetic", "kind_of_order_is_decided_in_this_method": false}, "notes_on_the_results": {"notes": ["Spin–orbit coupling is added to the collinear state by second variation. In r²SCAN the spin moments within atomic spheres are W 0.12, Ni 0.47 μB.", "The spins lie in the plane at right angles to c. Along c they cost 0.177 meV per magnetic atom more, so K = −1.18 MJ/m³, to within about 0.04 from the k-points and how they are summed.", "In meV per magnetic atom, the energy along a less that along c is made of −0.164 from spin–orbit coupling in second variation with smearing, −0.011 from removing the smearing and −0.002 from the dipolar fields between the atoms (without a sample's shape). Half the change in each element's spin–orbit energy is W −0.173, Ni −0.006, Si +0.000. That splits what two elements cause together equally between them, and would add up to the first part if second order were exact.", "Orbital moments are means over a site's atoms, projected on orthogonalised (Löwdin) atomic orbitals, in second variation, and positive where parallel to the atom's spin.", "As a magnet it has no easy axis, and so no magnetic hardness.", "The dipolar part is summed over the spin density of the run without spin–orbit coupling. It leaves out each atom's field on itself, taking an atom to be all the points that lie nearest to it.", "In its projected form, r²SCAN sees the spin density only along the direction that is being tested, so a tilt of the spins away from that direction has no exchange field. Symmetry lets the spins cant when they lie along some of these directions. The projected form leaves out the energy of that canting, which can exceed the whole anisotropy, and reverse its sign.", "The finest k-mesh has 2,560 points. The directions' energies are summed on it by tetrahedra, which have no smearing but converge more slowly with the k-mesh. The density, the spin and orbital moments and the elements' shares have a Gaussian smearing of 0.1 eV. The PAW data and the cutoff, of 528 eV, are the defaults of the DFT code.", "The remaining notes are on the crystal's structure and ground state.", "The crystal lies 7 meV per atom above another structure of this formula, one from our own calculations in space group R-3m.", "The magnetic order is undecided, since the lowest states are too close to rank with confidence. DFT often gives a metal weak moments that the real one lacks, so this one's may not be real."]}, "run_times": {"this_property": ["r²SCAN single point (12 atoms, 320 k-points, spin-polarised): 18 s on 4 vCPUs (Intel Xeon).", "NumPy and SciPy, dipolar sum over the spin density: 6 s on 4 vCPUs (Intel Xeon).", "r²SCAN single point with force-theorem magnetic anisotropy, continued from the converged state (12 atoms, 320 k-points, 2,560-point k-mesh for the non-self-consistent bands, spin-polarised): 2.6 min on 4 vCPUs (Intel Xeon).", "Together these used 12 vCPU-minutes."]}}